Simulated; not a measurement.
{"material": "NiGa", "family": "compounds of solder joints and wire bonds", "design": {"compound": "NiGa", "pad": "Ni", "solder": "Ga"}, "formula": "NiGa", "started_from": "a measured structure of the plain compound (Guérin and Guivarc’h, Journal of Applied Physics 66, 2122, 1989; Crystallography Open Database 1523760)", "space_group_of_that_start": "Pm-3m", "method": "r²SCAN, at 0 K, with the cell and atoms relaxed and without spin–orbit coupling", "check_against_measurements": {"summary": "For plain compounds the change of volume passed its check against diffraction, where differences between two missed by 1.6 percentage points (root mean square, 106 crystals), or 2.1 for those of Fe and Co (19). Differences in the heat missed calorimetry's by 11 kJ for each mole of atoms on 44 crystals, and by 9 on 8 of Fe and Co. Young's modulus was compared with measurements on 15, one of them calculated in another structure, while Fe₃Al, tried later, gave no value. The energy above rivals is unchecked.", "properties": {"change of volume": {"bar": "met", "least_change_taken_as_resolved": "2.2 percentage points"}, "heat of reaction": {"bar": "missed, with an error in a change of 11 kJ for each mole of atoms, against a bar of 8 and 27 for predicting no change", "least_change_taken_as_resolved": "11.1 kJ/mol of atoms"}, "Young's modulus": {"bar": "missed, with an error in a ratio of a factor of 1.33, against a bar of 1.22 and 1.58 for predicting no change", "least_change_taken_as_resolved": "34%"}}}, "warnings": "The compound is in the lowest of the ordered structures that were tried, which isn't always the one that is known, and it may form only when hot or under pressure. Most measured compounds of Cu, Ni, Fe and Co give out more heat than is calculated, so a positive heat needn't mean that one doesn't form. The rivals are the elements and a list of binary compounds, calculated in the same way, with no solid solutions or ternary compounds. Phonons aren't tested.", "volume_change_on_forming_from_the_solid_elements_percent": -19.77, "heat_of_formation_kJ_per_mole_of_atoms": -34.85, "energy_above_its_rivals_kJ_per_mole_of_atoms": 3.78, "rivals_lowest_mixture_by_shares_of_the_atoms": {"Ni13Ga9": 0.524, "Ni2Ga3": 0.476}, "largest_move_of_an_atom_on_relaxing_angstrom": 0.0, "largest_strain_of_the_cells_shape_percent": 0.0, "passes_the_test_of_stability": true, "test_of_stability": "On relaxing, no atom moves by over 0.6 Å and the cell's shape strains by at most 12%. The crystal also lies at most 5 kJ for each mole of atoms above its rivals, or, if the compound without additives already lies above its own rivals, at most 5 kJ more than that.", "volume_cubic_angstrom_per_atom": 11.917, "density_g_per_cm3": 8.947, "structure_before_relaxing": {"cell_angstrom": [[2.886, 0.0, 0.0], [0.0, 2.886, 0.0], [0.0, 0.0, 2.886]], "symbols": ["Ni", "Ga"], "fractional_positions": [[0.0, 0.0, 0.0], [0.5, 0.5, 0.5]]}, "structure_after_relaxing": {"cell_angstrom": [[2.8779, 0.0, 0.0], [0.0, 2.8779, 0.0], [0.0, 0.0, 2.8779]], "symbols": ["Ni", "Ga"], "fractional_positions": [[0.0, 0.0, 0.0], [0.5, 0.5, 0.5]]}, "hill_moduli_GPa": {"young": 140.2, "bulk": 176.4, "shear": 51.2}, "elastic_constants_in_the_relaxed_structures_axes_GPa": [[201.4, 164.0, 164.0, 0.0, 0.0, 0.0], [164.0, 201.4, 164.0, 0.0, 0.0, 0.0], [164.0, 164.0, 201.4, 0.0, 0.0, 0.0], [0.0, 0.0, 0.0, 97.7, 0.0, 0.0], [0.0, 0.0, 0.0, 0.0, 97.7, 0.0], [0.0, 0.0, 0.0, 0.0, 0.0, 97.7]], "elasticity": "Voigt order xx, yy, zz, yz, xz, xy, with engineering shears, from stresses under strains of about 1% with the atoms relaxed. The moduli are Hill's means for random grains.", "run_times": ["r²SCAN relaxation of the cell, 2 runs (2 atoms): 9 to 31 s each on 4 vCPUs (Intel Xeon).", "r²SCAN relaxation in a strained cell, 3 runs (2 atoms): 23 to 38 s each on 4 vCPUs (Intel Xeon).", "r²SCAN bands in the DFT code (2 atoms): 5 s on 16 vCPUs (AMD EPYC)."]}